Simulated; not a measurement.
{"formula": "Sr2RhCu3Sb4", "space_group": "P-4m2", "property": "orbital make-up of the electronic states", "method": {"name": "r²SCAN, with Löwdin's projections of the states", "program": "our DFT code", "known_error": "In our tests on 61 crystals, our DFT code and VASP agreed within 0.05 eV on a centre and 1 point on a share nine times in ten, but another choice of orbitals often changes a share by 10 to 60% of itself, and typically moves a centre by 0.1 eV, or by 0.3 for an early metal's d and 0.7 for a metal's p."}, "notes": ["Our DFT code projects the states on free atoms' orbitals, made orthogonal by Löwdin's method, and our own script averages over energy, so counts and shares are approximate.", "A shell's centre is the mean energy of the middle 80% of its filled states, over all its element's atoms, and its marks are the means around their 10% and 90% points. Its count includes its share of the bonds, so a formally empty shell has one too.", "Energies are from the Fermi level, and states are counted down to −12 eV, or −17 for Sb 5s and Sb 5p. A shell may have gaps between its marks, so its centre is a mean and needn't be a level. Weight in a distant band can pull a mark far out, and the centre too.", "Densities of states are of both spins, and are converged to about 5%, except beside narrow peaks and in dips. Those at the Fermi level are averaged over about 0.1 eV, so beside a steep edge they take in its tail.", "The rest of the states lies in shells that aren't named, such as most elements' outer s, or in no orbital, as between the atoms. Most metals' empty p shells aren't projected on, so their neighbours' counts and shares take in part of that weight.", "The empty d shell of Sr is projected on for the shares, and not for the counts.", "The d shell of Sr is wide enough to take in part of the neighbours' states, so its weight at the Fermi level can be too high.", "These states are calculated without spin–orbit coupling, which would split Sb 5p."], "values": {"filled_shells": {"Rh 4d": {"electrons_per_atom": 8.6, "centre_eV": -2.17, "lower_mark_eV": -4.1, "upper_mark_eV": -0.6}, "Cu 3d": {"electrons_per_atom": 9.8, "centre_eV": -3.37, "lower_mark_eV": -4.2, "upper_mark_eV": -2.4}, "Sb 5s": {"electrons_per_atom": 1.7, "centre_eV": -9.77, "lower_mark_eV": -11.4, "upper_mark_eV": -4.1}, "Sb 5p": {"electrons_per_atom": 4.0, "centre_eV": -3.4, "lower_mark_eV": -5.8, "upper_mark_eV": -0.8}}, "states_at_the_fermi_level_per_eV_per_atom": 0.36, "mean_states_per_eV_per_atom_in_ranges_from_the_fermi_level": {"−1.5 to 0 eV": 0.52, "−0.3 to 0 eV": 0.47, "0 to 0.3 eV": 0.35, "0 to 1.5 eV": 0.29}, "shares_at_the_fermi_level_percent": {"Sb 5p": 40, "Rh 4d": 22, "Sr 4d": 16, "Cu 3d": 8, "Sb 5s": 4, "the rest": 9}, "states_at_the_fermi_level_per_eV_per_atom_of_its_element": {"Sr 4d": 0.28, "Rh 4d": 0.81, "Cu 3d": 0.097, "Sb 5s": 0.04, "Sb 5p": 0.36}}, "structure": {"cell": {"a": 4.628, "c": 10.464}, "sites": [["Sr", "2g", 0, 0.5, 0.2397], ["Rh", "1a", 0, 0, 0], ["Cu", "1b", 0.5, 0.5, 0], ["Cu", "2g", 0, 0.5, 0.6295], ["Sb", "1c", 0.5, 0.5, 0.5], ["Sb", "1d", 0, 0, 0.5], ["Sb", "2g", 0, 0.5, 0.8765]], "relaxed_in": "r²SCAN", "starting_structure": "a calculated one from the Alexandria database"}, "ground_state": {"method": "r²SCAN", "program": "our DFT code", "energy_above_hull_meV_per_atom": 121, "magnetic_order": "none"}, "notes_on_the_results": {"notes": ["Within 1.5 eV of the Fermi level the density of states, per eV and atom and averaged over about 0.1 eV, is highest (0.61) at the lower end of that range. Within 1.5 eV of the Fermi level it is lowest (0.14) at +1.30 eV."]}, "run_times": {"this_property": ["Our DFT code, r²SCAN single point with density of states, 2 runs (10 atoms, 256 k-points, 1,372-point k-mesh for the density of states): 82 to 87 s each on 16 vCPUs (Intel Xeon).", "Of these, the runs added for the analysis of the shells (methods run: r²SCAN) used 22 vCPU-minutes.", "Of these, the runs added for the analysis of the Fermi level (methods run: r²SCAN) used 23 vCPU-minutes.", "A calculation may also rest on runs that weren't added for it."]}}